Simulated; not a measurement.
{"series": "Core levels after adsorption of Ru(chd)(CO)3 on hydroxylated amorphous oxides", "what_changes": "the oxide", "about": "These values are gathered from the members' own records, and the series may have further members that aren't given here. A pair of members is compared in the methods that have both. The methods disagree on it if two put it in opposite orders, each by more than any stated margin, and it's otherwise too close to tell if one is within that margin. Signs are counted likewise. A percentage is null where the mean size is within the margin. Agreement between methods doesn't show that they're right.", "quantities": [{"quantity": "Ru 3d5/2 binding energy from the clean face's vacuum level, in eV", "methods_and_checks": ["Plane-wave PAW DFT in VASP 6.6.1, as the difference of total energies with and without a core hole, corrected on a surface for the hole's periodic images. Each functional takes the same structure, which r²SCAN+rVV10 in our DFT code relaxed, mostly from a learned potential's proposal. Each element's binding energies are tied to one measured line, so the functionals' agreement on their size shows little, and it's their changes between members that test them. The runs have a frozen core, and on our test molecules r²SCAN's 2p shifts of Al, Si, P and S were on average 6 to 7% larger than all-electron PySCF's, by up to 0.6 eV, and some metals' were off by as large a share or more. A small shift whose initial- and final-state parts nearly cancel can be off by a larger one. A member with unlike atoms of an element gives the sort that its note names. Unless the quantity names an element, that atom can be of another element from one member to the next, as the one that binds comes first. Outside metals each face has its own zero, its vacuum level, so a change of binding energy between faces includes that of their potentials, and spectra wouldn't show it as it stands. Members can differ in their site and coverage, and their own records have the known errors."], "members": [{"member": "amorphous Al₂O₃ with 7.2 OH per nm²", "note": "3d5/2 of Ru in Ru(chd)(CO)3 (which has no bond to the surface), bonded to 7 C; its sort is unchecked against measurements", "r²SCAN": 287.25, "HSE06": 287.1, "PBEsol": 286.99}, {"member": "amorphous SiO₂ with 4.1 OH per nm²", "note": "3d5/2 of Ru in Ru(chd)(CO)3 (which has no bond to the surface), bonded to 7 C; its sort is unchecked against measurements", "r²SCAN": 287.14, "HSE06": 286.97, "PBEsol": 286.9}], "agreement": {"margin": 0.1, "all methods": {"on_each_member's_sign": {"agree": 2, "disagree": 0}, "on_each_pair's_order": {"agree": 0, "disagree": 0, "too_close_to_tell": 1}}, "HSE06 against r²SCAN": {"on_each_member's_sign": {"agree": 2, "disagree": 0}, "on_each_pair's_order": {"agree": 1, "disagree": 0}, "mean_difference": -0.16, "mean_absolute_difference_as_percent_of_the_mean_size": 0.1, "mean_absolute_difference_in_changes_between_members_as_percent_of_their_mean_size": 18.2}, "PBEsol against r²SCAN": {"on_each_member's_sign": {"agree": 2, "disagree": 0}, "on_each_pair's_order": {"agree": 0, "disagree": 0, "too_close_to_tell": 1}, "mean_difference": -0.25, "mean_absolute_difference_as_percent_of_the_mean_size": 0.1, "mean_absolute_difference_in_changes_between_members_as_percent_of_their_mean_size": 18.2}}}, {"quantity": "shift from free Ru(chd)(CO)3's Ru bonded to 7 C, in eV", "methods_and_checks": ["Plane-wave PAW DFT in VASP 6.6.1, as the difference of total energies with and without a core hole, corrected on a surface for the hole's periodic images. Each functional takes the same structure, which r²SCAN+rVV10 in our DFT code relaxed, mostly from a learned potential's proposal. Each element's binding energies are tied to one measured line, so the functionals' agreement on their size shows little, and it's their changes between members that test them. The runs have a frozen core, and on our test molecules r²SCAN's 2p shifts of Al, Si, P and S were on average 6 to 7% larger than all-electron PySCF's, by up to 0.6 eV, and some metals' were off by as large a share or more. A small shift whose initial- and final-state parts nearly cancel can be off by a larger one. A member with unlike atoms of an element gives the sort that its note names. Unless the quantity names an element, that atom can be of another element from one member to the next, as the one that binds comes first. Outside metals each face has its own zero, its vacuum level, so a change of binding energy between faces includes that of their potentials, and spectra wouldn't show it as it stands. Members can differ in their site and coverage, and their own records have the known errors."], "members": [{"member": "amorphous Al₂O₃ with 7.2 OH per nm²", "note": "3d5/2 of Ru in Ru(chd)(CO)3 (which has no bond to the surface), bonded to 7 C; counted from free Ru(chd)(CO)3's Ru bonded to 7 C; its sort is unchecked against measurements", "r²SCAN": -0.17, "HSE06": -0.17, "PBEsol": -0.25}, {"member": "amorphous SiO₂ with 4.1 OH per nm²", "note": "3d5/2 of Ru in Ru(chd)(CO)3 (which has no bond to the surface), bonded to 7 C; counted from free Ru(chd)(CO)3's Ru bonded to 7 C; its sort is unchecked against measurements", "r²SCAN": -0.28, "HSE06": -0.3, "PBEsol": -0.33}], "agreement": {"margin": 0.1, "all methods": {"on_each_member's_sign": {"agree": 2, "disagree": 0}, "on_each_pair's_order": {"agree": 0, "disagree": 0, "too_close_to_tell": 1}}, "HSE06 against r²SCAN": {"on_each_member's_sign": {"agree": 2, "disagree": 0}, "on_each_pair's_order": {"agree": 1, "disagree": 0}, "mean_difference": -0.01, "mean_absolute_difference_as_percent_of_the_mean_size": 4.4, "mean_absolute_difference_in_changes_between_members_as_percent_of_their_mean_size": 18.2}, "PBEsol against r²SCAN": {"on_each_member's_sign": {"agree": 2, "disagree": 0}, "on_each_pair's_order": {"agree": 0, "disagree": 0, "too_close_to_tell": 1}, "mean_difference": -0.065, "mean_absolute_difference_as_percent_of_the_mean_size": 28.9, "mean_absolute_difference_in_changes_between_members_as_percent_of_their_mean_size": 27.3}}}, {"quantity": "O 1s binding energy from the clean face's vacuum level, in eV", "methods_and_checks": ["Plane-wave PAW DFT in VASP 6.6.1, as the difference of total energies with and without a core hole, corrected on a surface for the hole's periodic images. Each functional takes the same structure, which r²SCAN+rVV10 in our DFT code relaxed, mostly from a learned potential's proposal. Each element's binding energies are tied to one measured line, so the functionals' agreement on their size shows little, and it's their changes between members that test them. The runs have a frozen core, and on our test molecules r²SCAN's 2p shifts of Al, Si, P and S were on average 6 to 7% larger than all-electron PySCF's, by up to 0.6 eV, and some metals' were off by as large a share or more. A small shift whose initial- and final-state parts nearly cancel can be off by a larger one. A member with unlike atoms of an element gives the sort that its note names. Unless the quantity names an element, that atom can be of another element from one member to the next, as the one that binds comes first. Outside metals each face has its own zero, its vacuum level, so a change of binding energy between faces includes that of their potentials, and spectra wouldn't show it as it stands. Members can differ in their site and coverage, and their own records have the known errors."], "members": [{"member": "amorphous Al₂O₃ with 7.2 OH per nm²", "note": "1s of O in Ru(chd)(CO)3 (which has no bond to the surface), bonded to C; its sort is unchecked against measurements", "r²SCAN": 538.93, "HSE06": 538.99, "PBEsol": 538.88}, {"member": "amorphous SiO₂ with 4.1 OH per nm²", "note": "1s of O in Ru(chd)(CO)3 (which has no bond to the surface), bonded to C; its sort is unchecked against measurements", "r²SCAN": 538.73, "HSE06": 538.78, "PBEsol": 538.69}], "agreement": {"margin": 0.1, "all methods": {"on_each_member's_sign": {"agree": 2, "disagree": 0}, "on_each_pair's_order": {"agree": 1, "disagree": 0}}, "HSE06 against r²SCAN": {"on_each_member's_sign": {"agree": 2, "disagree": 0}, "on_each_pair's_order": {"agree": 1, "disagree": 0}, "mean_difference": 0.055, "mean_absolute_difference_as_percent_of_the_mean_size": 0.0, "mean_absolute_difference_in_changes_between_members_as_percent_of_their_mean_size": 5.0}, "PBEsol against r²SCAN": {"on_each_member's_sign": {"agree": 2, "disagree": 0}, "on_each_pair's_order": {"agree": 1, "disagree": 0}, "mean_difference": -0.045, "mean_absolute_difference_as_percent_of_the_mean_size": 0.0, "mean_absolute_difference_in_changes_between_members_as_percent_of_their_mean_size": 5.0}}}, {"quantity": "shift from free Ru(chd)(CO)3's O bonded to C, in eV", "methods_and_checks": ["Plane-wave PAW DFT in VASP 6.6.1, as the difference of total energies with and without a core hole, corrected on a surface for the hole's periodic images. Each functional takes the same structure, which r²SCAN+rVV10 in our DFT code relaxed, mostly from a learned potential's proposal. Each element's binding energies are tied to one measured line, so the functionals' agreement on their size shows little, and it's their changes between members that test them. The runs have a frozen core, and on our test molecules r²SCAN's 2p shifts of Al, Si, P and S were on average 6 to 7% larger than all-electron PySCF's, by up to 0.6 eV, and some metals' were off by as large a share or more. A small shift whose initial- and final-state parts nearly cancel can be off by a larger one. A member with unlike atoms of an element gives the sort that its note names. Unless the quantity names an element, that atom can be of another element from one member to the next, as the one that binds comes first. Outside metals each face has its own zero, its vacuum level, so a change of binding energy between faces includes that of their potentials, and spectra wouldn't show it as it stands. Members can differ in their site and coverage, and their own records have the known errors."], "members": [{"member": "amorphous Al₂O₃ with 7.2 OH per nm²", "note": "1s of O in Ru(chd)(CO)3 (which has no bond to the surface), bonded to C; counted from free Ru(chd)(CO)3's O bonded to C; its sort is unchecked against measurements", "r²SCAN": -0.25, "HSE06": -0.27, "PBEsol": -0.32}, {"member": "amorphous SiO₂ with 4.1 OH per nm²", "note": "1s of O in Ru(chd)(CO)3 (which has no bond to the surface), bonded to C; counted from free Ru(chd)(CO)3's O bonded to C; its sort is unchecked against measurements", "r²SCAN": -0.45, "HSE06": -0.47, "PBEsol": -0.51}], "agreement": {"margin": 0.1, "all methods": {"on_each_member's_sign": {"agree": 2, "disagree": 0}, "on_each_pair's_order": {"agree": 1, "disagree": 0}}, "HSE06 against r²SCAN": {"on_each_member's_sign": {"agree": 2, "disagree": 0}, "on_each_pair's_order": {"agree": 1, "disagree": 0}, "mean_difference": -0.02, "mean_absolute_difference_as_percent_of_the_mean_size": 5.7, "mean_absolute_difference_in_changes_between_members_as_percent_of_their_mean_size": 0.0}, "PBEsol against r²SCAN": {"on_each_member's_sign": {"agree": 2, "disagree": 0}, "on_each_pair's_order": {"agree": 1, "disagree": 0}, "mean_difference": -0.065, "mean_absolute_difference_as_percent_of_the_mean_size": 18.6, "mean_absolute_difference_in_changes_between_members_as_percent_of_their_mean_size": 5.0}}}, {"quantity": "C 1s binding energy from the clean face's vacuum level, in eV", "methods_and_checks": ["Plane-wave PAW DFT in VASP 6.6.1, as the difference of total energies with and without a core hole, corrected on a surface for the hole's periodic images. Each functional takes the same structure, which r²SCAN+rVV10 in our DFT code relaxed, mostly from a learned potential's proposal. Each element's binding energies are tied to one measured line, so the functionals' agreement on their size shows little, and it's their changes between members that test them. The runs have a frozen core, and on our test molecules r²SCAN's 2p shifts of Al, Si, P and S were on average 6 to 7% larger than all-electron PySCF's, by up to 0.6 eV, and some metals' were off by as large a share or more. A small shift whose initial- and final-state parts nearly cancel can be off by a larger one. A member with unlike atoms of an element gives the sort that its note names. Unless the quantity names an element, that atom can be of another element from one member to the next, as the one that binds comes first. Outside metals each face has its own zero, its vacuum level, so a change of binding energy between faces includes that of their potentials, and spectra wouldn't show it as it stands. Members can differ in their site and coverage, and their own records have the known errors."], "members": [{"member": "amorphous Al₂O₃ with 7.2 OH per nm²", "note": "1s of C in Ru(chd)(CO)3 (which has no bond to the surface), bonded to H, 2 C and Ru; the mean of 2 at 289.89 and 2 at 290.68 in r²SCAN; its sort is unchecked against measurements", "r²SCAN": 290.28, "HSE06": 290.32, "PBEsol": 290.33}, {"member": "amorphous SiO₂ with 4.1 OH per nm²", "note": "1s of C in Ru(chd)(CO)3 (which has no bond to the surface), bonded to O and Ru; the mean of 2 at 292.76 and 1 at 292.80 in r²SCAN; its sort is unchecked against measurements", "r²SCAN": 292.77, "HSE06": 293.18, "PBEsol": 292.71}]}, {"quantity": "shift from free Ru(chd)(CO)3's C bonded to H, 2 C and Ru, in eV", "methods_and_checks": ["Plane-wave PAW DFT in VASP 6.6.1, as the difference of total energies with and without a core hole, corrected on a surface for the hole's periodic images. Each functional takes the same structure, which r²SCAN+rVV10 in our DFT code relaxed, mostly from a learned potential's proposal. Each element's binding energies are tied to one measured line, so the functionals' agreement on their size shows little, and it's their changes between members that test them. The runs have a frozen core, and on our test molecules r²SCAN's 2p shifts of Al, Si, P and S were on average 6 to 7% larger than all-electron PySCF's, by up to 0.6 eV, and some metals' were off by as large a share or more. A small shift whose initial- and final-state parts nearly cancel can be off by a larger one. A member with unlike atoms of an element gives the sort that its note names. Unless the quantity names an element, that atom can be of another element from one member to the next, as the one that binds comes first. Outside metals each face has its own zero, its vacuum level, so a change of binding energy between faces includes that of their potentials, and spectra wouldn't show it as it stands. Members can differ in their site and coverage, and their own records have the known errors."], "members": [{"member": "amorphous Al₂O₃ with 7.2 OH per nm²", "note": "1s of C in Ru(chd)(CO)3 (which has no bond to the surface), bonded to H, 2 C and Ru; the mean of 2 at -0.25 and 2 at -0.23 in r²SCAN; counted from free Ru(chd)(CO)3's C bonded to H, 2 C and Ru (the mean of 2 such atoms, at 290.13 eV in r²SCAN) and free Ru(chd)(CO)3's C bonded to H, 2 C and Ru (the mean of 2 such atoms, at 290.91 eV in r²SCAN); its sort is unchecked against measurements", "r²SCAN": -0.24, "HSE06": -0.22, "PBEsol": -0.31}, {"member": "amorphous SiO₂ with 4.1 OH per nm²", "note": "1s of C in Ru(chd)(CO)3 (which has no bond to the surface), bonded to H, 2 C and Ru; counted from free Ru(chd)(CO)3's C bonded to H, 2 C and Ru (the one at 290.13 eV in r²SCAN, 1.43, 1.51 and 2.22 Å from its heavy neighbours); its sort is unchecked against measurements. Of its like atoms that share a line, only the one with the hole gives the shift. They differ in the gas, so a step to another member can include a change of atom.", "r²SCAN": -0.34, "HSE06": -0.36, "PBEsol": -0.39}], "agreement": {"margin": 0.1, "all methods": {"on_each_member's_sign": {"agree": 2, "disagree": 0}, "on_each_pair's_order": {"agree": 0, "disagree": 0, "too_close_to_tell": 1}}, "HSE06 against r²SCAN": {"on_each_member's_sign": {"agree": 2, "disagree": 0}, "on_each_pair's_order": {"agree": 0, "disagree": 0, "too_close_to_tell": 1}, "mean_difference": 0.0, "mean_absolute_difference_as_percent_of_the_mean_size": 6.9, "mean_absolute_difference_in_changes_between_members_as_percent_of_their_mean_size": 40.0}, "PBEsol against r²SCAN": {"on_each_member's_sign": {"agree": 2, "disagree": 0}, "on_each_pair's_order": {"agree": 0, "disagree": 0, "too_close_to_tell": 1}, "mean_difference": -0.06, "mean_absolute_difference_as_percent_of_the_mean_size": 20.7, "mean_absolute_difference_in_changes_between_members_as_percent_of_their_mean_size": 20.0}}}, {"quantity": "shift from free Ru(chd)(CO)3's C bonded to O and Ru, in eV", "methods_and_checks": ["Plane-wave PAW DFT in VASP 6.6.1, as the difference of total energies with and without a core hole, corrected on a surface for the hole's periodic images. Each functional takes the same structure, which r²SCAN+rVV10 in our DFT code relaxed, mostly from a learned potential's proposal. Each element's binding energies are tied to one measured line, so the functionals' agreement on their size shows little, and it's their changes between members that test them. The runs have a frozen core, and on our test molecules r²SCAN's 2p shifts of Al, Si, P and S were on average 6 to 7% larger than all-electron PySCF's, by up to 0.6 eV, and some metals' were off by as large a share or more. A small shift whose initial- and final-state parts nearly cancel can be off by a larger one. A member with unlike atoms of an element gives the sort that its note names. Unless the quantity names an element, that atom can be of another element from one member to the next, as the one that binds comes first. Outside metals each face has its own zero, its vacuum level, so a change of binding energy between faces includes that of their potentials, and spectra wouldn't show it as it stands. Members can differ in their site and coverage, and their own records have the known errors."], "members": [{"member": "amorphous Al₂O₃ with 7.2 OH per nm²", "note": "1s of C in Ru(chd)(CO)3 (which has no bond to the surface), bonded to O and Ru; counted from free Ru(chd)(CO)3's C bonded to O and Ru; its sort is unchecked against measurements", "r²SCAN": -0.22, "HSE06": -0.22, "PBEsol": -0.32}, {"member": "amorphous SiO₂ with 4.1 OH per nm²", "note": "1s of C in Ru(chd)(CO)3 (which has no bond to the surface), bonded to O and Ru; the mean of 2 at -0.28 and 1 at -0.28 in r²SCAN; counted from free Ru(chd)(CO)3's C bonded to O and Ru; its sort is unchecked against measurements", "r²SCAN": -0.28, "HSE06": -0.3, "PBEsol": -0.33}], "agreement": {"margin": 0.1, "all methods": {"on_each_member's_sign": {"agree": 2, "disagree": 0}, "on_each_pair's_order": {"agree": 0, "disagree": 0, "too_close_to_tell": 1}}, "HSE06 against r²SCAN": {"on_each_member's_sign": {"agree": 2, "disagree": 0}, "on_each_pair's_order": {"agree": 0, "disagree": 0, "too_close_to_tell": 1}, "mean_difference": -0.01, "mean_absolute_difference_as_percent_of_the_mean_size": 4.0, "mean_absolute_difference_in_changes_between_members_as_percent_of_their_mean_size": null}, "PBEsol against r²SCAN": {"on_each_member's_sign": {"agree": 2, "disagree": 0}, "on_each_pair's_order": {"agree": 0, "disagree": 0, "too_close_to_tell": 1}, "mean_difference": -0.075, "mean_absolute_difference_as_percent_of_the_mean_size": 30.0, "mean_absolute_difference_in_changes_between_members_as_percent_of_their_mean_size": null}}}, {"quantity": "shift from free Ru(chd)(CO)3's C bonded to 2 H and 2 C, in eV", "methods_and_checks": ["Plane-wave PAW DFT in VASP 6.6.1, as the difference of total energies with and without a core hole, corrected on a surface for the hole's periodic images. Each functional takes the same structure, which r²SCAN+rVV10 in our DFT code relaxed, mostly from a learned potential's proposal. Each element's binding energies are tied to one measured line, so the functionals' agreement on their size shows little, and it's their changes between members that test them. The runs have a frozen core, and on our test molecules r²SCAN's 2p shifts of Al, Si, P and S were on average 6 to 7% larger than all-electron PySCF's, by up to 0.6 eV, and some metals' were off by as large a share or more. A small shift whose initial- and final-state parts nearly cancel can be off by a larger one. A member with unlike atoms of an element gives the sort that its note names. Unless the quantity names an element, that atom can be of another element from one member to the next, as the one that binds comes first. Outside metals each face has its own zero, its vacuum level, so a change of binding energy between faces includes that of their potentials, and spectra wouldn't show it as it stands. Members can differ in their site and coverage, and their own records have the known errors."], "members": [{"member": "amorphous Al₂O₃ with 7.2 OH per nm²", "note": "1s of C in Ru(chd)(CO)3 (which has no bond to the surface), bonded to 2 H and 2 C; counted from free Ru(chd)(CO)3's C bonded to 2 H and 2 C; its sort is unchecked against measurements", "r²SCAN": -0.64, "HSE06": -0.63, "PBEsol": -0.71}, {"member": "amorphous SiO₂ with 4.1 OH per nm²", "note": "1s of C in Ru(chd)(CO)3 (which has no bond to the surface), bonded to 2 H and 2 C; counted from free Ru(chd)(CO)3's C bonded to 2 H and 2 C; its sort is unchecked against measurements", "r²SCAN": -0.47, "HSE06": -0.48, "PBEsol": -0.53}], "agreement": {"margin": 0.1, "all methods": {"on_each_member's_sign": {"agree": 2, "disagree": 0}, "on_each_pair's_order": {"agree": 1, "disagree": 0}}, "HSE06 against r²SCAN": {"on_each_member's_sign": {"agree": 2, "disagree": 0}, "on_each_pair's_order": {"agree": 1, "disagree": 0}, "mean_difference": 0.0, "mean_absolute_difference_as_percent_of_the_mean_size": 1.8, "mean_absolute_difference_in_changes_between_members_as_percent_of_their_mean_size": 11.8}, "PBEsol against r²SCAN": {"on_each_member's_sign": {"agree": 2, "disagree": 0}, "on_each_pair's_order": {"agree": 1, "disagree": 0}, "mean_difference": -0.065, "mean_absolute_difference_as_percent_of_the_mean_size": 11.7, "mean_absolute_difference_in_changes_between_members_as_percent_of_their_mean_size": 5.9}}}]}